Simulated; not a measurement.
{"formula": "C16H16NOP", "space_group": "P2_1", "property": "Bader charges", "method": {"name": "r²SCAN+rVV10, with Bader's analysis of the density", "program": "our DFT code", "known_error": "In our tests on over 100 crystals, our DFT code's and VASP's mean charges of an element differed by 0.01 e in the median, and by about 0.3 e at most, in perchlorates, where our DFT code's match a calculation with all the electrons."}, "notes": ["Sites are numbered by element in the order of the structure's list, and are given only where an element's atoms differ by 0.05 e or more.", "A Bader charge is not an oxidation state: in a salt it's usually smaller, and in an alloy it also counts how the atoms share the space.", "Our own script averages the atoms' charges, and gives any maximum of the density on a bond between two like atoms of a non-metal or metalloid to those atoms.", "The remaining notes are on the crystal's structure and ground state.", "In a crystal of molecules, the gap in r²SCAN+rVV10 was typically 35 to 45% narrower than by G₀W₀ in our tests."], "values": {"mean_charges_e": {"C": 0.02, "H": 0.05, "P": 1.19, "O": -1.16, "N": -1.3}, "charges_of_unlike_sites_e": {"C1": -0.05, "C2": -0.03, "C3": -0.04, "C4": -0.02, "C5": -0.02, "C6": -0.27, "C7": 0.48, "C8": -0.04, "C9": -0.05, "C10": 0.35, "C11": -0.02, "C12": 0.44, "C13": -0.03, "C14": -0.66, "C15": 0.38, "C16": -0.03, "H1": 0.06, "H2": 0.11, "H3": 0.07, "H4": 0.06, "H5": 0.06, "H6": 0.05, "H7": 0.07, "H8": 0.03, "H9": 0.04, "H10": 0.02, "H11": 0.04, "H12": 0.06, "H13": 0.05, "H14": 0.03, "H15": 0.06, "H16": 0.06}, "mean_basin_volumes_Å3": {"C": 10.7, "H": 6.6, "P": 28.8, "O": 14.4, "N": 10.9}}, "structure": {"cell": {"a": 7.668, "b": 7.955, "c": 11.017, "beta": 94.4}, "sites": [["C", "2a", -0.0092, 0, 0.2286], ["C", "2a", 0.044, 0.8271, 0.0145], ["C", "2a", 0.1123, 0.3115, 0.9305], ["C", "2a", 0.141, 0.395, 0.8228], ["C", "2a", 0.1473, 0.0179, 0.1748], ["C", "2a", 0.1663, 0.1417, 0.6314], ["C", "2a", 0.1749, 0.9302, 0.0683], ["C", "2a", 0.2449, 0.5268, 0.2697], ["C", "2a", 0.273, 0.3868, 0.3462], ["C", "2a", 0.3113, 0.3652, 0.7661], ["C", "2a", 0.368, 0.5058, 0.6846], ["C", "2a", 0.3721, 0.8479, 0.9231], ["C", "2a", 0.3791, 0.638, 0.2517], ["C", "2a", 0.4239, 0.9649, 0.6139], ["C", "2a", 0.4559, 0.1067, 0.6899], ["C", "2a", 0.4366, 0.3553, 0.4033], ["H", "2a", 0.0272, 0.5679, 0.688], ["H", "2a", 0.0451, 0.2114, 0.6312], ["H", "2a", 0.0614, 0.7583, 0.9316], ["H", "2a", 0.1165, 0.5492, 0.2242], ["H", "2a", 0.2141, 0.2308, 0.9722], ["H", "2a", 0.1648, 0.304, 0.3621], ["H", "2a", 0.2502, 0.0984, 0.215], ["H", "2a", 0.2762, 0.5226, 0.6047], ["H", "2a", 0.283, 0.8759, 0.8432], ["H", "2a", 0.3777, 0.624, 0.7347], ["H", "2a", 0.3623, 0.7145, 0.9464], ["H", "2a", 0.3555, 0.7468, 0.1943], ["H", "2a", 0.4117, 0.3487, 0.8409], ["H", "2a", 0.4958, 0.4774, 0.6524], ["H", "2a", 0.4569, 0.2467, 0.4623], ["H", "2a", 0.5053, 0.8781, 0.9031], ["P", "2a", 0.2011, 0.9576, 0.5539], ["O", "2a", 0.3349, 0.9507, 0.0241], ["N", "2a", 0.3076, 0.2033, 0.6985]], "relaxed_in": "r²SCAN+rVV10", "starting_structure": "a measured one from the Crystallography Open Database"}, "ground_state": {"method": "r²SCAN+rVV10", "program": "our DFT code", "energy_above_hull_meV_per_atom": 208, "magnetic_order": "none"}, "run_times": {"this_property": ["Our DFT code, r²SCAN+rVV10 single point with Bader charges (70 atoms, 60 k-points): 50 s on 16 vCPUs (Intel Xeon)."]}}